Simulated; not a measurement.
{"formula": "Pd4CuZn3", "space_group": "I4/mmm", "property": "electron–phonon coupling and superconductivity", "method": {"name": "An attempt at harmonic phonons and their coupling to the electrons by linear response in r²SCAN, without spin–orbit coupling, and then at the isotropic Eliashberg equations, with an assumed μ* of 0.13, the conventional value (arXiv:cond-mat/9604124), which we take at the phonons' root mean square energy", "program": "dft", "known_error": "In our tests, several metals that have been made had an imaginary phonon in PBEsol, and of the 48 that didn't, three had one in r²SCAN."}, "notes": ["The DFT code relaxed the crystal again in r²SCAN, where its volume is the same. Linear response gave its harmonic phonons and their coupling to the electrons, on a mesh that stands for a supercell 12 Å wide. The electrons' smearing of 0.4 eV, with which the phonons were calculated, can hide a weak charge-density wave. For the sums over the Fermi surface, the phonons and their coupling were interpolated onto a much denser mesh."], "caution": "Some of these results are doubtful; see the notes after them.", "structure": {"cell": {"a": 4.312, "c": 11.792}, "sites": [["Pd", "8g", 0, 0.5, 0.1249], ["Cu", "2a", 0, 0, 0], ["Zn", "2b", 0, 0, 0.5], ["Zn", "4e", 0, 0, 0.2477]], "relaxed_in": "r²SCAN", "starting_structure": "a calculated one from the Alexandria database"}, "values": {"electron_phonon_coupling_lambda": null, "superconducting_temperature_K": null}, "ground_state": {"method": "r²SCAN", "program": "dft", "energy_above_hull_meV_per_atom": 4, "magnetic_order": "none"}, "notes_on_the_results": {"notes": ["No value is given. Its phonons are real at the calculated wavevectors but come out imaginary between them, as they do in a crystal that is nearly unstable, or on a mesh that is too coarse. One such is 1.7i meV, which may be a real instability or the interpolation's fault. There were 2 runs, in which the phonons' mesh, the k-points and the Fermi surface's mesh stood for supercells of the following widths. At 12, 37 and 97 Å, some phonons came out imaginary between the calculated wavevectors, and λ was 0.20. At 17, 34 and 102 Å, some phonons came out imaginary between the calculated wavevectors. No larger mesh was tried, by our limits on a calculation's memory and time. The last run that gave numbers is the one at 12, 37 and 97 Å.", "The run's numbers follow all the same. They may be far off.", "Coupling: λ = 0.20, with 0.31 states per eV per atom at r²SCAN's Fermi level. The phonons that couple have a logarithmic mean of 11.1 meV and a root mean square of 15.2 meV, so λ⟨ω²⟩ = 46 meV². That product goes inversely as the mass of the atoms that move, so it weighs light atoms most, and compares the strength of scattering only between crystals of like masses. The highest phonon is 28.5 meV.", "Phonons under 12.9 meV give half of λ. By wavevector, the 28% of the zone that couples most strongly gives half. The three lowest of the 24 branches give 37%. By the atoms that move, Pd gives 0.12, Cu gives 0.02 and Zn gives 0.06.", "Transition: the isotropic Eliashberg equations give none down to 0.1 K with an assumed repulsion of μ* = 0.13, or even 0.10.", "The coupling makes the electrons 1 + λ = 1.20 times as heavy, and with that their heat capacity over the temperature is γ = 7.10 mJ/(mol K²) per formula unit. The bands alone give a plasma energy of E = 6.2 eV and a Fermi speed of v = 0.80 × 10⁶ m/s, in the mean over directions. With no isotropic transition, no gap, penetration depth or coherence length is given.", "With an eighth of the points on the mesh for the Fermi surface, λ comes out 3% higher. The full mesh's density of states is within 3% of the converged one. These numbers are from the run at 12, 37 and 97 Å. At q = (0.5, 0, 0.5) in the reciprocal axes of the cell that is given, where a distortion would double the primitive cell, the phonons are merely interpolated, so an instability there could be missed. The usual correction of the interpolated phonons, from a finer mesh of k-points, couldn't be had, so they are interpolated plainly, which can put λ a fifth or more off."]}, "run_times": {"this_property": ["r²SCAN single point, 2 runs (8 atoms): 9 s (100 k-points) and 21 s (864 k-points) on 4 vCPUs (Intel Xeon).", "r²SCAN relaxation (8 atoms, 400 k-points, 4 steps): 20 s on 4 vCPUs (Intel Xeon).", "r²SCAN DFPT electron–phonon coupling with its ground state, Boltzmann resistivity and Eliashberg equations (8 atoms, 432 k-points, 16-point q-mesh, 8,192-point fine k- and q-mesh): 2.5 h on 60 vCPUs (Intel Xeon).", "r²SCAN DFPT electron–phonon coupling with its ground state, Boltzmann resistivity and Eliashberg equations, completed despite an imaginary phonon (8 atoms, 256 k-points, 32-point q-mesh, 6,912-point fine k- and q-mesh): 66 min on 60 vCPUs (Intel Xeon).", "Together these used 214 vCPU-hours."]}}